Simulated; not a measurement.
{"formula": "La4Y3MgTe8", "space_group": "R-3m", "property": "orbital make-up of the electronic states", "method": {"name": "r²SCAN+rVV10, with Löwdin's projections of the states", "program": "our DFT code", "known_error": "In our tests on 61 crystals, our DFT code and VASP agreed within 0.05 eV on a centre and 1 point on a share nine times in ten, but another choice of orbitals often changes a share by 10 to 60% of itself, and typically moves a centre by 0.1 eV, or by 0.3 for an early metal's d and 0.7 for a metal's p."}, "notes": ["Our DFT code projects the states on free atoms' orbitals, made orthogonal by Löwdin's method, and our own script averages over energy, so counts and shares are approximate.", "A shell's centre is the mean energy of the middle 80% of its filled states, over all its element's atoms, and its marks are the means around their 10% and 90% points. Its count includes its share of the bonds, so a formally empty shell has one too.", "Energies are from the Fermi level, and states are counted down to −12 eV, or −17 for La 5d, Y 4d, Te 5s and Te 5p. A shell may have gaps between its marks, so its centre is a mean and needn't be a level. Weight in a distant band can pull a mark far out, and the centre too.", "Densities of states are of both spins, and are converged to about 5%, except beside narrow peaks and in dips. Those at the Fermi level are averaged over about 0.1 eV, so beside a steep edge they take in its tail.", "The rest of the states lies in shells that aren't named, such as most elements' outer s, or in no orbital, as between the atoms. Most metals' empty p shells aren't projected on, so their neighbours' counts and shares take in part of that weight.", "The d shells of La and Y are wide enough to take in part of the neighbours' states, so their weight in the filled states and at the Fermi level can be too high.", "The f shell of La is empty in the free atom, so its count is mixed in from other states, and its weight in the filled states and at the Fermi level depends much on the projection.", "These states are calculated without spin–orbit coupling, which would split Te 5p."], "values": {"filled_shells": {"La 5d": {"electrons_per_atom": 2.3, "centre_eV": null, "lower_mark_eV": null, "upper_mark_eV": -0.2}, "La 4f": {"electrons_per_atom": 0.2, "centre_eV": -2.06, "lower_mark_eV": -4.5, "upper_mark_eV": -0.1}, "Y 4d": {"electrons_per_atom": 2.2, "centre_eV": null, "lower_mark_eV": null, "upper_mark_eV": -0.3}, "Te 5s": {"electrons_per_atom": 1.6, "centre_eV": -12.55, "lower_mark_eV": -12.9, "upper_mark_eV": -12.2}, "Te 5p": {"electrons_per_atom": 4.5, "centre_eV": -4.25, "lower_mark_eV": -5.5, "upper_mark_eV": -3.3}}, "states_at_the_fermi_level_per_eV_per_atom": 0.63, "mean_states_per_eV_per_atom_in_ranges_from_the_fermi_level": {"−1.5 to 0 eV": 0.29, "−0.3 to 0 eV": 0.52, "0 to 0.3 eV": 0.82, "0 to 1.5 eV": 2.05}, "shares_at_the_fermi_level_percent": {"La 5d": 48, "Y 4d": 26, "La 4f": 9, "Te 5p": 6, "Te 5s": 1, "the rest": 11}, "states_at_the_fermi_level_per_eV_per_atom_of_its_element": {"La 5d": 1.21, "La 4f": 0.22, "Y 4d": 0.88, "Te 5s": 0.009, "Te 5p": 0.076}}, "structure": {"cell": {"a": 8.803, "c": 22.149}, "sites": [["La", "3a", 0, 0, 0], ["La", "9e", 0.5, 0, 0], ["Y", "9d", 0.5, 0, 0.5], ["Mg", "3b", 0, 0, 0.5], ["Te", "6c", 0, 0, 0.2443], ["Te", "18h", 0.1618, 0.8382, 0.5753]], "relaxed_in": "r²SCAN+rVV10", "starting_structure": "a calculated one from the Alexandria database"}, "ground_state": {"method": "r²SCAN+rVV10", "program": "our DFT code", "energy_above_hull_meV_per_atom": 59, "magnetic_order": "none"}, "notes_on_the_results": {"notes": ["Part of La 5d lies far down, among the s bands, which pull its lower mark down to −8.7 eV, and can pull its centre too, which comes out at −2.97 eV, so neither is given as a value.", "Part of Y 4d lies far down, among the s bands, which pull its lower mark down to −9.2 eV, and can pull its centre too, which comes out at −3.37 eV, so neither is given as a value.", "Within 1.5 eV of the Fermi level the density of states, per eV and atom and averaged over about 0.1 eV, is highest (6.00) at +1.45 eV. Within 1.5 eV of the Fermi level it is lowest (0.049) at the lower end of that range."]}, "run_times": {"this_property": ["Our DFT code, r²SCAN+rVV10 single point with density of states (16 atoms, 5×5×5 k-mesh, 9×9×9 k-mesh for the density of states): 74 s on 16 vCPUs (Intel Xeon)."]}}